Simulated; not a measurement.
{"formula": "RhZn3", "space_group": "I4/mmm", "property": "Bader charges", "method": {"name": "r²SCAN, with Bader's analysis of the density", "program": "our DFT code", "known_error": "In our tests on over 100 crystals, our DFT code's and VASP's mean charges of an element differed by 0.01 e in the median, and by about 0.3 e at most, in perchlorates, where our DFT code's match a calculation with all the electrons."}, "notes": ["Sites are numbered by element in the order of the structure's list, and are given only where an element's atoms differ by 0.05 e or more.", "A Bader charge is not an oxidation state: in a salt it's usually smaller, and in an alloy it also counts how the atoms share the space.", "Our own script averages the atoms' charges, and gives any maximum of the density on a bond between two like atoms of a non-metal or metalloid to those atoms.", "Electrons between the atoms, as in an electride, count as an atom's unless the density has a maximum there."], "structure": {"cell": {"a": 3.735, "c": 15.408}, "sites": [["Rh", "4e", 0, 0, 0.121], ["Zn", "4c", 0, 0.5, 0], ["Zn", "4d", 0, 0.5, 0.25], ["Zn", "4e", 0, 0, 0.3727]], "relaxed_in": "r²SCAN", "starting_structure": "a calculated one from the Alexandria database"}, "values": {"mean_charges_e": {"Rh": -0.7, "Zn": 0.23}, "charges_of_unlike_sites_e": {"Zn1": 0.23, "Zn2": 0.21, "Zn3": 0.26}, "mean_basin_volumes_Å3": {"Rh": 17.4, "Zn": 12.1}}, "ground_state": {"method": "r²SCAN", "program": "our DFT code", "energy_above_hull_meV_per_atom": 0, "magnetic_order": "none"}, "run_times": {"this_property": ["Our DFT code, r²SCAN single point with Bader charges (8 atoms, 800 k-points): 23 s on 4 vCPUs (AMD EPYC)."]}}